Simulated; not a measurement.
{"formula": "Li(H2SeO3)(HSeO3)", "space_group": "Pc", "property": "electronic permittivity and Born charges", "method": {"name": "HSE06 perturbation theory, with the ions held, on the structure from r²SCAN", "program": "dft", "known_error": "In our tests of HSE06 on 19 crystals without moments, the electronic permittivity was typically 2% from the measured one, and at worst 35% too low, but no tested crystal was molecular or hydrogen-bonded."}, "notes": ["The indices and the reflectance, at normal incidence, hold well below the gap and above the vibrations, and the polarisability is by Clausius and Mossotti's relation. A single permittivity is a mean over directions, and the single index and the reflectance follow from the mean electronic permittivity. The principal indices are listed lowest first, and the birefringence is their spread.", "Tensors have x along a and y in the plane of a and b, and a Born tensor is that of the atom at its site's listed position, with a row for each direction of the field. An element's sites are numbered in the structure's order.", "The structure's stability wasn't tested in HSE06.", "The remaining notes are on the crystal's structure and ground state.", "The gap in r²SCAN is typically 20 to 30% too narrow, by our tests."], "values": {"electronic_permittivity": 2.87, "refractive_index": 1.69, "principal_refractive_indices": [1.669, 1.695, 1.718], "birefringence": 0.049, "reflectance_below_the_gap": 0.066, "electronic_polarisability_Å3_per_formula_unit": 11.9, "electronic_permittivity_tensor": [[2.88, 0, -0.02], [0, 2.79, 0], [-0.02, 0, 2.95]], "born_charges_e": [{"site": "Li", "mean": 1.24, "tensor": [[1.39, -0.03, 0.11], [-0.15, 1.22, 0.13], [-0.03, -0.14, 1.12]]}, {"site": "H1", "mean": 0.83, "tensor": [[0.44, -0.46, 0.48], [-0.15, 0.8, -0.73], [0.13, -0.96, 1.24]]}, {"site": "H2", "mean": 0.69, "tensor": [[0.52, 0.16, -0.87], [0.06, 0.49, -0.38], [-0.3, -0.18, 1.05]]}, {"site": "H3", "mean": 0.82, "tensor": [[0.36, -0.37, 0.58], [-0.04, 0.81, -0.72], [0.19, -0.87, 1.29]]}, {"site": "Se1", "mean": 2.7, "tensor": [[2.88, 0.1, -0.28], [0.24, 2.58, 0.49], [-0.29, 0.61, 2.64]]}, {"site": "Se2", "mean": 2.77, "tensor": [[2.96, 0.03, 0.11], [0.12, 2.46, 0.56], [0.2, 0.52, 2.88]]}, {"site": "O1", "mean": -1.59, "tensor": [[-1.06, 0.1, -0.38], [-0.04, -1.39, -0.47], [-0.12, 0.02, -2.31]]}, {"site": "O2", "mean": -1.61, "tensor": [[-1.38, 0.8, -0.17], [0.44, -1.8, 0.2], [0.16, -0.13, -1.65]]}, {"site": "O3", "mean": -1.48, "tensor": [[-1.88, -0.83, 0.61], [-0.32, -1.25, 0.23], [0.1, 0.12, -1.32]]}, {"site": "O4", "mean": -1.42, "tensor": [[-1.84, -0.75, 0.82], [-0.36, -1.18, 0.34], [0.2, 0.13, -1.25]]}, {"site": "O5", "mean": -1.46, "tensor": [[-1.36, 0.86, -0.37], [0.38, -1.54, 0.35], [0.05, 0.17, -1.48]]}, {"site": "O6", "mean": -1.48, "tensor": [[-1.03, 0.15, -0.64], [-0.11, -1.2, -0.27], [-0.29, 0.27, -2.21]]}]}, "structure": {"cell": {"a": 5.46, "b": 7.935, "c": 7.137, "beta": 122.91}, "sites": [["Li", "2a", 0, 0.2395, 0], ["H", "2a", 0.0072, 0.392, 0.6063], ["H", "2a", 0.4996, 0.2269, 0.5605], ["H", "2a", 0.9039, 0.1485, 0.3317], ["Se", "2a", 0.33, 0.1008, 0.7752], ["Se", "2a", 0.6149, 0.3935, 0.2282], ["O", "2a", 0.0764, 0.0247, 0.5226], ["O", "2a", 0.171, 0.2724, 0.8038], ["O", "2a", 0.4164, 0.2904, 0.3009], ["O", "2a", 0.5792, 0.2045, 0.7204], ["O", "2a", 0.8094, 0.2291, 0.1973], ["O", "2a", 0.9015, 0.4801, 0.4811]], "relaxed_in": "r²SCAN", "starting_structure": "a measured one, of the deuterated compound, from the Crystallography Open Database"}, "ground_state": {"method": "r²SCAN", "program": "dft", "energy_above_hull_meV_per_atom": 0, "magnetic_order": "none"}, "run_times": {"this_property": ["HSE06 single point (24 atoms, 12 k-points): 21 s on 16 vCPUs (AMD EPYC).", "HSE06 DFPT permittivity and Born charges with their ground state (24 atoms, 12 k-points, further k-points of its own for the field's response): 65 s on 16 vCPUs (AMD EPYC).", "Together these used 23 vCPU-minutes."]}}